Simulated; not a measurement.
{"series": "Guests making the same hops into vacancies of amorphous Ti₄₂C₁₇N₄₁, in which only the guest changes", "guest": "V", "host": "amorphous Ti₄₂C₁₇N₄₁", "what": "One V atom on a site of Ti, hopping into a vacancy of that site's element beside it. A real glass needn't diffuse by vacancies, which can close up, above all when it's warm.", "method": "Plane-wave PAW DFT in our DFT code, in neutral cells at the host's own lattice, with a Gaussian smearing of 0.1 eV and no vibrational terms. r²SCAN relaxed the atoms to about 0.025 eV/Å, and ran climbing-image elastic bands to 0.06, at the one k-point (¼, ¼, ¼) and without the program's default test that a top has only one unstable direction. Its energies are single points with a search for lower electronic states, on a shifted 2×2×2 mesh, with a smooth cutoff centred on 510 eV, and are extrapolated to no smearing. PBEsol and RPBE have the same structures, scaled to the host's volume in that functional, with no relaxation or search of their own, so a very low barrier can come out negative. They start from r²SCAN's state, or for a foreign guest from V to Ni afresh, with a moment on it.", "search": "The learned potential PET-MAD-S 1.6 tried 24 random vacancies, each with up to three of its nearest like atoms. 22 stayed open at both ends of a hop with a barrier, and each took its easiest such hop. r²SCAN ran 12 of them for the host's own atom, and these are among those that it confirmed. So they aren't a fair sample of all its sites, and probably favour that atom over a guest. A guest starts from that atom's band. The potential also relaxed three bowed paths for it, and r²SCAN ran the lowest that went another way, if that was about as low. Other neighbours' hops, and the vacancy's way back round the guest, weren't tried.", "definitions": "The substitution energy is that of exchanging a host atom for the guest, with both elements as reservoirs. It and the binding count from any lower state to which the host relaxed once its atom was put back (host_settled_by_eV). A vacancy's formation energy is against its own element too. The binding is positive where the guest makes the vacancy cheaper to form. The barrier is the path's top over its start. The activation over the host's own atom is the guest's barrier, less that atom's on the same hop and less the binding. An element's reference is its crystal, relaxed in each functional: body-centred cubic V; hexagonal close-packed Ti. A rate is (kT/h) exp(−barrier/kT), with that prefactor assumed, for a guest that is already at the start. It ignores the hop back, and so is no rate of diffusion. Neighbours lie within 0.45 Å of the sum of the two covalent radii. Charges and volumes are Bader's, and are null where the program warned of unstable basins at or beside the guest, and for Be, whose charges proved erratic. Moments are Hirshfeld's, and in a host that is otherwise no magnet a small one on the cell alone may be an artefact. atoms_near lists those within 3.6 Å of the guest, by their x, y and z from it in Å. band is at the one k-point, and gives each image's distance of the guest from its start in Å, and its energy in eV. Of the other bands, an unfinished one was usually stopped as too high, so its top is no saddle, and one to no well ends under 0.05 eV below its top. band's_warnings are the program's own codes. estimated_change_at_a_relaxed_volume_eV comes from the pressures and the bulk modulus, and isn't included in any value.", "lab_check": "This sort of host hasn't been checked. In metallic glasses, changes between guests in the main method's mean activation over the host's own atom missed those in measured activation energies of diffusion by 105% of their size.", "known_errors": "Sites differ, and one guest's barriers in one host scatter by a median 60% of their mean. A missed path leaves a barrier too high. Twice as many bowed paths from another seed moved 48 barriers by a mean of 0.000 eV (0.0% of their mean size). Going from the one k-point to the mesh moved 1309 barriers of voids and vacancies by a mean of 0.05 eV (5% of their mean size), and a 3×3×3 mesh then moved 16 voids' barriers by a mean of 0.02 eV (1% of their mean size). VASP's r²SCAN, on the same structures, differed from 23 barriers by a mean of 0.005 eV (0.5% of their mean size). The test of a top's order left 13 voids' barriers unchanged, 12 of them in metallic glasses. Three more, in trial cells of nitrides, gave no comparison, as the repeat found a lower start. No larger cell was tried.", "the_host": {"cells": "3 periodic cells with no surface, chosen from four or five for a low energy and no strong Bragg peak, though so small a cell can be partly ordered or demixed. Learned potentials quenched them from the melt (NEP89, under 1 GPa, at about 100 K/ps; PET-MAD-S 1.6 at about 800 K/ps), with springs to keep hot anions from pairing. The learned PET-MAD-S 1.6 annealed each briefly and kept whichever of 380 or more local disturbances, swaps of unlike atoms among them, lowered it, and r²SCAN relaxed it to about zero stress. Such a glass can still settle further, and a deposited film can be more porous, less pure or crystalline.", "atoms_in_a_cell": {"C": 20, "N": 50, "Ti": 50}, "in_r²SCAN_without_spin": {"density_g_cm3": 4.28, "one_cell's_rough_bulk_modulus_GPa": 150, "states_at_the_Fermi_level_per_eV_and_atom": 0.25, "mean_Bader_charges_e": {"C": -0.75, "N": -1.59, "Ti": 1.89}}}, "over_the_hops": {"on_Ti_sites": {"substitution_energy_eV": {"count": 4, "mean": {"r²SCAN": 1.11, "PBEsol": 1.07, "RPBE": 1.02}, "r²SCAN's_range": [0.97, 1.48], "r²SCAN's_standard_error": 0.12, "methods'_agreement_beyond_0.05_eV": {"on_each_member's_sign": {"agree": 4, "disagree": 0}, "on_each_pair's_order": {"agree": 3, "disagree": 0, "too_close_to_tell": 3}}}, "binding_to_the_vacancy_eV": {"count": 4, "mean": {"r²SCAN": 0.08, "PBEsol": 0.08, "RPBE": 0.1}, "r²SCAN's_range": [-0.09, 0.23], "r²SCAN's_standard_error": 0.07, "methods'_agreement_beyond_0.05_eV": {"on_each_member's_sign": {"agree": 3, "disagree": 0, "too_close_to_tell": 1}, "on_each_pair's_order": {"agree": 4, "disagree": 0, "too_close_to_tell": 2}}}, "barrier_eV": {"count": 4, "mean": {"r²SCAN": 1.53, "PBEsol": 1.8, "RPBE": 1.59}, "r²SCAN's_range": [1.09, 2.09], "r²SCAN's_standard_error": 0.21, "methods'_agreement_beyond_0.05_eV": {"on_each_member's_sign": {"agree": 4, "disagree": 0}, "on_each_pair's_order": {"agree": 5, "disagree": 1}}}, "activation_over_the_host's_own_atom_eV": {"count": 4, "mean": {"r²SCAN": 0.05, "RPBE": 0.16}, "r²SCAN's_range": [-0.55], "r²SCAN's_standard_error": 0.2, "methods'_agreement_beyond_0.05_eV": {"on_each_member's_sign": {"agree": 4, "disagree": 0}, "on_each_pair's_order": {"agree": 6, "disagree": 0}}}}}, "hops": [{"hop": 1, "cell": 1, "between_sites_of": "Ti", "barrier_eV": {"r²SCAN": 1.39, "PBEsol": 1.74, "RPBE": 1.43}, "end_over_start_eV": {"r²SCAN": -0.29, "PBEsol": -0.52, "RPBE": -0.37}, "substitution_energy_eV": {"r²SCAN": 1.48, "PBEsol": 1.48, "RPBE": 1.41}, "binding_to_the_vacancy_eV": {"r²SCAN": 0.23, "PBEsol": 0.28, "RPBE": 0.36}, "activation_over_the_host's_own_atom_eV": {"r²SCAN": -0.55, "PBEsol": -0.19, "RPBE": -0.49}, "barrier_of_the_host's_own_atom_eV": {"r²SCAN": 1.7, "PBEsol": 1.65, "RPBE": 1.57}, "vacancy's_formation_energy_with_no_guest_eV": {"r²SCAN": 4.59, "PBEsol": 5.22, "RPBE": 3.99}, "log10_of_the_hop's_rate_per_s": {"100 °C": {"r²SCAN": -5.9, "PBEsol": -10.6, "RPBE": -6.5, "spread": 4.7}, "400 °C": {"r²SCAN": 2.8, "PBEsol": 0.1, "RPBE": 2.4, "spread": 2.7}}, "in_r²SCAN": {"with_no_vacancy": {"distance_from_the_site_Å": 0.0, "neighbours": {"C": {"count": 1, "shortest_Å": 2.18, "mean_Å": 2.18}, "N": {"count": 5, "shortest_Å": 2.0, "mean_Å": 2.12}, "Ti": {"count": 6, "shortest_Å": 2.57, "mean_Å": 2.9}}, "charge_e": 1.69, "volume_Å³": 8.9, "moment_μB": 0.9, "cell's_moment_μB": 0.8, "moment's_size_in_each_method_μB": {"r²SCAN": 0.9, "PBEsol": 0.0, "RPBE": 0.2}}, "at_the_start": {"neighbours": {"C": {"count": 1, "shortest_Å": 1.94, "mean_Å": 1.94}, "N": {"count": 3, "shortest_Å": 1.74, "mean_Å": 1.86}, "Ti": {"count": 7, "shortest_Å": 2.82, "mean_Å": 3.09}}, "charge_e": 1.82, "volume_Å³": 8.7, "moment_μB": 0.0, "cell's_moment_μB": 0.6, "atoms_near": "N -0.77 1.05 1.15; N 1.76 0.48 -0.13; C 0.48 -1.50 1.14; N -1.43 0.39 -1.34; Ti -2.37 1.52 -0.07; Ti 2.55 -1.16 0.34; N -0.55 -2.33 -1.72; Ti -0.60 -0.53 -2.84; Ti 0.18 -3.05 -0.17; N 1.03 0.35 -2.92; Ti -0.33 3.02 1.23; Ti -1.26 -2.06 2.33; Ti 2.53 2.22 0.17; N 1.27 3.01 -1.30; N -2.89 -0.76 1.90; Ti -1.91 1.16 2.81"}, "at_the_top": {"neighbours": {"C": {"count": 1, "shortest_Å": 1.79, "mean_Å": 1.79}, "N": {"count": 2, "shortest_Å": 1.79, "mean_Å": 1.82}, "Ti": {"count": 8, "shortest_Å": 2.99, "mean_Å": 3.27}}, "charge_e": 1.68, "volume_Å³": 11.3, "moment_μB": 0.9, "cell's_moment_μB": 1.1, "moment's_size_in_each_method_μB": {"r²SCAN": 0.9, "PBEsol": 0.7, "RPBE": 0.8}, "atoms_near": "C -0.33 -1.63 0.66; N -1.41 1.07 0.29; N 1.70 0.28 -0.64; Ti 2.03 2.14 -0.47; N 1.03 2.66 1.22; Ti -0.36 -3.00 -0.79; Ti -0.94 2.98 0.42; Ti 2.84 -1.26 -0.85; N -2.39 0.40 -2.29; N 2.52 -1.08 1.93; Ti 0.97 -2.41 2.12; Ti -2.50 1.13 2.04; Ti -2.07 -2.17 1.66; Ti -2.99 1.46 -0.86; C -0.77 0.63 3.30; N 0.60 2.93 -1.87; N 0.36 0.35 -3.52; N -1.19 -2.38 -2.37; N 1.70 -2.99 -1.00"}, "moving_most_across_the_top": "the guest", "at_the_end": {"neighbours": {"C": {"count": 2, "shortest_Å": 2.09, "mean_Å": 2.14}, "N": {"count": 3, "shortest_Å": 1.74, "mean_Å": 1.92}, "Ti": {"count": 7, "shortest_Å": 2.77, "mean_Å": 3.04}}, "charge_e": 1.78, "volume_Å³": 8.3, "moment_μB": 0.2, "cell's_moment_μB": 0.2}, "jump_Å": 1.89, "neighbours_left_behind": 4, "other_atoms_that_moved_over_1_Å": [], "band": [[0.0, 0.0], [0.1, 0.25], [0.3, 0.7], [0.9, 1.38], [1.8, 0.31], [1.9, -0.03], [1.9, -0.32]], "moved_with_spin": true, "rise_in_the_cell's_pressure_from_start_to_top_GPa": 0.87, "estimated_change_at_a_relaxed_volume_eV": {"barrier": -0.07}}}, {"hop": 2, "cell": 2, "between_sites_of": "Ti", "barrier_eV": {"r²SCAN": 2.09, "PBEsol": 2.4, "RPBE": 2.08}, "end_over_start_eV": {"r²SCAN": 1.18, "PBEsol": 1.57, "RPBE": 1.13}, "substitution_energy_eV": {"r²SCAN": 0.97, "PBEsol": 0.89, "RPBE": 0.85}, "binding_to_the_vacancy_eV": {"r²SCAN": -0.09, "PBEsol": -0.05, "RPBE": -0.1}, "activation_over_the_host's_own_atom_eV": {"PBEsol": 0.61, "RPBE": 0.51}, "barrier_of_the_host's_own_atom_eV": {"PBEsol": 1.84, "RPBE": 1.67}, "vacancy's_formation_energy_with_no_guest_eV": {"r²SCAN": 3.32, "PBEsol": 3.8, "RPBE": 2.87}, "log10_of_the_hop's_rate_per_s": {"100 °C": {"r²SCAN": -15.3, "PBEsol": -19.5, "RPBE": -15.2, "spread": 4.3}, "400 °C": {"r²SCAN": -2.5, "PBEsol": -4.8, "RPBE": -2.4, "spread": 2.4}}, "in_r²SCAN": {"with_no_vacancy": {"distance_from_the_site_Å": 0.1, "neighbours": {"C": {"count": 1, "shortest_Å": 1.85, "mean_Å": 1.85}, "N": {"count": 4, "shortest_Å": 1.85, "mean_Å": 1.99}, "Ti": {"count": 9, "shortest_Å": 2.66, "mean_Å": 3.1}}, "charge_e": 1.72, "volume_Å³": 7.9, "moment_μB": 0.3, "cell's_moment_μB": 0.4, "moment's_size_in_each_method_μB": {"r²SCAN": 0.3, "PBEsol": 0.0, "RPBE": 0.0}}, "at_the_start": {"neighbours": {"C": {"count": 1, "shortest_Å": 1.87, "mean_Å": 1.87}, "N": {"count": 4, "shortest_Å": 1.85, "mean_Å": 2.0}, "Ti": {"count": 8, "shortest_Å": 2.72, "mean_Å": 3.11}}, "charge_e": 1.78, "volume_Å³": 8.1, "moment_μB": 0.3, "cell's_moment_μB": 1.0, "moment's_size_in_each_method_μB": {"r²SCAN": 0.3, "PBEsol": 0.0, "RPBE": 0.0}, "atoms_near": "N -0.65 -1.39 -1.02; C -1.17 1.32 -0.63; N -1.10 -0.42 1.63; N 1.74 -0.35 1.00; N 1.24 0.59 -1.61; Ti -0.34 0.59 -2.64; Ti -2.21 -1.71 0.30; Ti 0.68 -1.45 2.40; Ti -2.50 0.93 1.13; N 1.28 2.83 0.04; C -2.08 2.28 -0.86; N -0.28 -3.06 1.07; N 1.96 -2.24 -1.38; Ti 3.13 -1.09 -0.25; Ti 2.61 1.84 -0.93; Ti 0.20 -3.27 -0.86; Ti -0.42 3.39 0.64"}, "at_the_top": {"neighbours": {"C": {"count": 1, "shortest_Å": 1.91, "mean_Å": 1.91}, "N": {"count": 5, "shortest_Å": 1.98, "mean_Å": 2.27}, "Ti": {"count": 8, "shortest_Å": 2.69, "mean_Å": 3.14}}, "charge_e": 1.64, "volume_Å³": 9.3, "moment_μB": 1.4, "cell's_moment_μB": 1.8, "moment's_size_in_each_method_μB": {"r²SCAN": 1.4, "PBEsol": 0.9, "RPBE": 1.2}, "atoms_near": "C -1.16 0.44 -1.46; N -1.34 -1.40 0.42; N 1.65 -1.21 -0.24; N -1.61 1.46 0.82; N 1.19 1.79 -1.11; N 0.45 -1.08 2.29; Ti -0.47 2.58 -0.58; Ti -2.84 -0.10 -0.05; Ti 0.67 -2.55 1.10; N 2.11 1.18 1.86; Ti 2.93 -0.32 0.90; C -2.15 1.23 -1.98; Ti -0.62 -0.48 -3.19; C -0.30 -0.50 3.24; N 1.18 -0.25 -3.14; Ti 2.46 0.83 -2.22; N -0.79 -2.41 -2.29; Ti 2.34 2.48 0.38; N 0.37 3.29 1.03; Ti -1.94 -2.86 -0.66; C -0.17 0.89 3.45"}, "moving_most_across_the_top": "the guest", "at_the_end": {"neighbours": {"C": {"count": 2, "shortest_Å": 2.27, "mean_Å": 2.34}, "N": {"count": 5, "shortest_Å": 1.97, "mean_Å": 2.15}, "Ti": {"count": 8, "shortest_Å": 2.81, "mean_Å": 3.1}}, "charge_e": 1.65, "volume_Å³": 9.2, "moment_μB": 1.4, "cell's_moment_μB": 2.2, "moment's_size_in_each_method_μB": {"r²SCAN": 1.4, "PBEsol": 0.9, "RPBE": 1.2}}, "jump_Å": 2.62, "neighbours_left_behind": 8, "other_atoms_that_moved_over_1_Å": [], "band": [[0.0, 0.0], [0.1, 0.1], [1.1, 2.05], [1.6, 2.1], [2.0, 1.62], [2.3, 1.78], [2.5, 1.72], [2.5, 1.62], [2.7, 1.19], [2.7, 1.13], [2.6, 1.18]], "band's_warnings": ["neb_electronic_states", "neb_end_point"], "moved_with_spin": true, "rise_in_the_cell's_pressure_from_start_to_top_GPa": 0.68, "estimated_change_at_a_relaxed_volume_eV": {"barrier": 0.0}}}, {"hop": 3, "cell": 2, "between_sites_of": "Ti", "barrier_eV": {"r²SCAN": 1.09, "PBEsol": 1.42, "RPBE": 1.2}, "end_over_start_eV": {"r²SCAN": -0.67, "PBEsol": -0.6, "RPBE": -0.47}, "substitution_energy_eV": {"r²SCAN": 0.97, "PBEsol": 0.97, "RPBE": 0.9}, "binding_to_the_vacancy_eV": {"r²SCAN": 0.06, "PBEsol": -0.01, "RPBE": 0.0}, "activation_over_the_host's_own_atom_eV": {"r²SCAN": 0.22, "PBEsol": 0.56, "RPBE": 0.37}, "barrier_of_the_host's_own_atom_eV": {"r²SCAN": 0.81, "PBEsol": 0.87, "RPBE": 0.83}, "vacancy's_formation_energy_with_no_guest_eV": {"r²SCAN": 4.2, "PBEsol": 4.57, "RPBE": 3.5}, "log10_of_the_hop's_rate_per_s": {"100 °C": {"r²SCAN": -1.8, "PBEsol": -6.2, "RPBE": -3.3, "spread": 4.4}, "400 °C": {"r²SCAN": 5.0, "PBEsol": 2.6, "RPBE": 4.2, "spread": 2.4}}, "in_r²SCAN": {"with_no_vacancy": {"distance_from_the_site_Å": 0.1, "neighbours": {"C": {"count": 2, "shortest_Å": 2.21, "mean_Å": 2.21}, "N": {"count": 5, "shortest_Å": 2.01, "mean_Å": 2.17}, "Ti": {"count": 9, "shortest_Å": 2.67, "mean_Å": 2.95}}, "charge_e": 1.49, "volume_Å³": 8.6, "moment_μB": 0.9, "cell's_moment_μB": 0.6, "moment's_size_in_each_method_μB": {"r²SCAN": 0.9, "PBEsol": 0.0, "RPBE": 0.0}}, "at_the_start": {"neighbours": {"C": {"count": 2, "shortest_Å": 2.13, "mean_Å": 2.19}, "N": {"count": 5, "shortest_Å": 2.02, "mean_Å": 2.19}, "Ti": {"count": 8, "shortest_Å": 2.66, "mean_Å": 2.97}}, "charge_e": 1.52, "volume_Å³": 8.9, "moment_μB": 1.0, "cell's_moment_μB": 1.1, "moment's_size_in_each_method_μB": {"r²SCAN": 1.0, "PBEsol": 0.0, "RPBE": 0.6}, "atoms_near": "N -1.15 1.62 -0.34; N -0.89 -1.62 0.84; C 1.70 -0.61 -1.13; N -1.34 -0.64 -1.57; N 1.19 -0.86 1.65; C -1.31 -0.65 1.71; N 1.15 1.89 1.23; Ti 0.18 0.70 2.56; Ti 1.07 -2.43 0.18; Ti -1.00 1.34 -2.32; Ti -2.46 1.05 1.03; Ti -1.73 -2.37 -0.75; N 2.69 -1.27 -0.62; Ti -0.33 3.01 0.89; Ti 0.07 -1.54 -2.77; Ti 1.90 0.79 -2.69; N -0.11 -3.13 -1.34; N -1.43 2.10 2.29"}, "at_the_top": {"neighbours": {"C": {"count": 1, "shortest_Å": 2.08, "mean_Å": 2.08}, "N": {"count": 4, "shortest_Å": 1.96, "mean_Å": 2.12}, "Ti": {"count": 6, "shortest_Å": 2.72, "mean_Å": 3.05}}, "charge_e": 1.55, "volume_Å³": 10.4, "moment_μB": 1.5, "cell's_moment_μB": 1.8, "moment's_size_in_each_method_μB": {"r²SCAN": 1.5, "PBEsol": 1.1, "RPBE": 1.3}, "atoms_near": "N -0.24 1.55 1.19; N -0.33 -1.32 1.42; N 1.05 -1.61 -0.80; C 0.14 -1.20 -1.70; N -2.22 0.92 -0.52; Ti -1.48 0.18 2.27; Ti -0.61 -2.78 -0.11; N 2.63 1.15 -0.02; Ti 1.52 2.40 1.02; Ti 0.36 0.31 -3.07; Ti -1.79 2.52 0.64; N -2.49 -2.09 0.57; C 2.14 0.10 2.71; Ti 0.94 -1.84 2.76; C 2.85 -0.69 1.92; C -2.92 -1.24 1.54"}, "moving_most_across_the_top": "the guest", "at_the_end": {"neighbours": {"C": {"count": 3, "shortest_Å": 2.06, "mean_Å": 2.2}, "N": {"count": 4, "shortest_Å": 2.01, "mean_Å": 2.07}, "Ti": {"count": 7, "shortest_Å": 2.68, "mean_Å": 3.04}}, "charge_e": 1.62, "volume_Å³": 8.5, "moment_μB": 1.0, "cell's_moment_μB": 1.1, "moment's_size_in_each_method_μB": {"r²SCAN": 1.0, "PBEsol": 0.3, "RPBE": 0.7}}, "jump_Å": 2.65, "neighbours_left_behind": 9, "other_atoms_that_moved_over_1_Å": [], "band": [[0.0, 0.0], [0.4, 0.36], [0.8, 0.83], [1.2, 1.1], [1.7, 1.1], [2.2, 0.56], [2.6, -0.27], [2.6, -0.64]], "moved_with_spin": true, "rise_in_the_cell's_pressure_from_start_to_top_GPa": 0.3, "estimated_change_at_a_relaxed_volume_eV": {"barrier": -0.01}}}, {"hop": 4, "cell": 3, "between_sites_of": "Ti", "barrier_eV": {"r²SCAN": 1.57, "PBEsol": 1.65, "RPBE": 1.64}, "end_over_start_eV": {"r²SCAN": 0.46, "PBEsol": 0.43, "RPBE": 0.6}, "substitution_energy_eV": {"r²SCAN": 1.04, "PBEsol": 0.93, "RPBE": 0.91}, "binding_to_the_vacancy_eV": {"r²SCAN": 0.11, "PBEsol": 0.09, "RPBE": 0.14}, "activation_over_the_host's_own_atom_eV": {"r²SCAN": 0.17, "PBEsol": 0.42, "RPBE": 0.26}, "barrier_of_the_host's_own_atom_eV": {"r²SCAN": 1.29, "PBEsol": 1.15, "RPBE": 1.25}, "vacancy's_formation_energy_with_no_guest_eV": {"r²SCAN": 3.02, "PBEsol": 3.43, "RPBE": 2.49}, "log10_of_the_hop's_rate_per_s": {"100 °C": {"r²SCAN": -8.3, "PBEsol": -9.4, "RPBE": -9.3, "spread": 1.1}, "400 °C": {"r²SCAN": 1.4, "PBEsol": 0.8, "RPBE": 0.8, "spread": 0.6}}, "in_r²SCAN": {"with_no_vacancy": {"distance_from_the_site_Å": 0.1, "neighbours": {"C": {"count": 3, "shortest_Å": 2.0, "mean_Å": 2.09}, "N": {"count": 4, "shortest_Å": 1.81, "mean_Å": 2.13}, "Ti": {"count": 6, "shortest_Å": 2.72, "mean_Å": 2.93}}, "charge_e": 1.66, "volume_Å³": 8.1, "moment_μB": 0.0, "cell's_moment_μB": 0.5}, "at_the_start": {"neighbours": {"C": {"count": 3, "shortest_Å": 2.04, "mean_Å": 2.06}, "N": {"count": 3, "shortest_Å": 1.78, "mean_Å": 1.96}, "Ti": {"count": 6, "shortest_Å": 2.74, "mean_Å": 3.05}}, "charge_e": 1.73, "volume_Å³": 8.1, "moment_μB": 0.0, "atoms_near": "N -1.60 0.76 0.17; N 0.81 1.45 -0.86; C -0.80 -1.88 0.00; C 1.30 -0.17 1.58; C -0.53 -1.47 -1.39; N 2.01 -0.75 0.59; Ti -0.91 2.51 -0.60; Ti -2.60 -0.98 -0.44; Ti 1.11 -2.60 -0.10; Ti 2.00 2.07 0.77; N 0.36 2.50 1.79; Ti 0.74 1.01 3.15; Ti -1.17 -0.81 -3.26; N 2.35 -1.96 -1.89"}, "at_the_top": {"neighbours": {"C": {"count": 2, "shortest_Å": 2.03, "mean_Å": 2.1}, "N": {"count": 4, "shortest_Å": 1.86, "mean_Å": 2.18}, "Ti": {"count": 8, "shortest_Å": 2.69, "mean_Å": 3.11}}, "charge_e": 1.6, "volume_Å³": 9.3, "moment_μB": 1.1, "cell's_moment_μB": 1.7, "moment's_size_in_each_method_μB": {"r²SCAN": 1.0, "PBEsol": 0.6, "RPBE": 0.8}, "atoms_near": "N 0.01 1.77 0.54; N 1.35 -1.42 -0.27; C -1.75 -1.02 -0.16; C -1.39 -1.21 1.15; N -0.15 -0.30 -2.34; N 1.16 -0.23 2.23; Ti 0.05 -2.27 -1.45; Ti 0.38 -2.21 1.59; Ti -2.14 -0.23 -1.91; Ti 2.73 -0.82 1.03; N 1.51 2.00 -1.89; Ti 1.13 1.94 2.23; C 0.51 0.16 3.33; Ti -1.50 2.80 1.25; Ti 1.04 3.25 -0.43; C 0.44 -1.14 -3.27; Ti 1.79 0.42 -3.02; N -0.19 -3.56 0.24"}, "moving_most_across_the_top": "the guest", "at_the_end": {"neighbours": {"C": {"count": 1, "shortest_Å": 2.48, "mean_Å": 2.48}, "N": {"count": 4, "shortest_Å": 1.85, "mean_Å": 2.0}, "Ti": {"count": 8, "shortest_Å": 2.74, "mean_Å": 2.99}}, "charge_e": 1.47, "volume_Å³": 9.9, "moment_μB": 1.0, "cell's_moment_μB": 0.7, "moment's_size_in_each_method_μB": {"r²SCAN": 1.0, "PBEsol": 0.2, "RPBE": 0.6}}, "jump_Å": 2.65, "neighbours_left_behind": 7, "other_atoms_that_moved_over_1_Å": [], "band": [[0.0, 0.0], [0.1, 0.02], [0.1, 0.31], [0.1, 0.2], [0.8, 1.11], [1.2, 1.15], [1.4, 1.19], [1.4, 1.23], [1.8, 1.6], [2.4, 0.96], [2.6, 0.52]], "moved_with_spin": true, "rise_in_the_cell's_pressure_from_start_to_top_GPa": -0.42, "estimated_change_at_a_relaxed_volume_eV": {"barrier": -0.01}}}], "run_times": ["r²SCAN relaxations and elastic bands in our DFT code, for a hop into a vacancy, 4 runs (119 atoms): 29 to 48 s each on one H200.", "searches for lower electronic states, and single points in r²SCAN, PBEsol and RPBE, in our DFT code, 7 runs (119 to 120 atoms): 31 to 98 s each on one H200.", "a search for paths on the learned potential PET-MAD-S 1.6, 4 runs (119 atoms): 695 to 827 s each on 4 vCPUs (AMD EPYC).", "r²SCAN relaxations and elastic bands in our DFT code, for a hop into a vacancy, 4 runs (119 atoms): 76 to 143 s each on one H100.", "searches for lower electronic states, and single points in r²SCAN, PBEsol and RPBE, in our DFT code, 8 runs (119 to 120 atoms): 31 to 93 s each on one H100.", "r²SCAN relaxations in our DFT code, of a guest on the host's site, 4 runs (120 atoms): 170 to 340 s each on 8 vCPUs (AMD EPYC).", "r²SCAN relaxation of an element's crystal in our DFT code, 2 runs (1 to 2 atoms): 10 to 12 s each on 8 vCPUs (AMD EPYC).", "PBEsol relaxation of an element's crystal in our DFT code, 2 runs (1 to 2 atoms): 8 s each on 8 vCPUs (AMD EPYC).", "RPBE relaxation of an element's crystal in our DFT code, 2 runs (1 to 2 atoms): 8 s each on 8 vCPUs (AMD EPYC)."]}